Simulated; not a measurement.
{"material": "amorphous Si₅₅Zr₂₅Ti₂₀ oxide", "nominal_atomic_percent": {"O": 66.67, "Si": 18.33, "Ti": 6.67, "Zr": 8.33}, "how_its_cells_were_made": "The learned potential PET-MAD-S 1.6 cooled 6 melts of about 100 atoms (starting temperature 3800 to 4300 K) at 84 to 94 K/ps, with its pressure corrected to DFT's, to 45% of their starting temperature, and then to 300 K in a few ps. VASP, in r²SCAN+rVV10 without spin, then relaxed each glass's atoms and volume at 0 K. Springs kept the hot anions from pairing. So fast a quench leaves more disorder than a real glass has, and the composition may really crystallise or unmix.", "cell": "Number 1 of 6. One cell's values scatter about the glass's.", "atoms_in_the_cell": {"O": 66, "Si": 18, "Ti": 7, "Zr": 8}, "structure": {"method": "A learned potential's quench, last relaxed in r²SCAN+rVV10 by our DFT code.", "cubic_cell_side_angstrom": 10.987, "positions_angstrom": {"O": [[9.06, 10.75, 5.14], [10.84, 0.97, 3.39], [9.02, 5.82, 7.56], [10.98, 4.68, 5.85], [2.87, 9.09, 3.49], [9.65, 10.58, 7.67], [7.86, 8.13, 8.27], [9.1, 10.1, 2.78], [5.07, 6.69, 4.34], [6.63, 2.69, 4.99], [3.21, 0.44, 9.71], [8.39, 1.71, 3.37], [3.46, 0.8, 4.14], [10.03, 7.51, 10.98], [0.47, 8.68, 3.67], [5.42, 4.48, 9.01], [5.28, 8.03, 1.8], [0.24, 9.71, 1.18], [4.01, 3.53, 10.9], [6.0, 7.43, 10.27], [10.25, 6.12, 3.65], [7.27, 0.5, 7.12], [9.29, 7.7, 2.21], [3.8, 6.5, 0.31], [2.67, 8.71, 8.33], [2.87, 4.23, 6.4], [3.19, 5.3, 2.58], [5.64, 10.4, 10.78], [7.11, 6.68, 6.06], [1.37, 2.28, 5.05], [4.36, 6.74, 7.59], [7.24, 8.05, 3.68], [9.12, 9.98, 10.17], [4.18, 0.1, 6.46], [7.39, 3.52, 7.38], [7.5, 9.06, 1.05], [3.96, 3.16, 4.01], [2.69, 4.52, 8.85], [5.5, 9.57, 8.39], [1.16, 6.54, 7.89], [2.11, 1.61, 7.7], [1.48, 7.1, 1.55], [1.65, 2.47, 10.19], [5.57, 1.84, 9.54], [2.14, 6.36, 4.9], [5.83, 10.13, 3.14], [0.47, 0.3, 9.44], [7.13, 3.88, 2.72], [3.36, 8.69, 5.82], [4.35, 1.41, 1.69], [8.83, 4.95, 1.03], [0.01, 3.68, 3.29], [1.99, 2.2, 2.46], [9.26, 7.95, 5.97], [5.31, 4.72, 6.1], [4.95, 2.45, 6.98], [9.45, 1.95, 6.5], [8.84, 4.06, 4.74], [5.77, 8.88, 5.72], [2.99, 9.82, 0.99], [1.74, 4.85, 0.37], [6.23, 5.74, 1.25], [0.02, 3.9, 8.28], [0.09, 8.76, 8.88], [6.75, 3.49, 0.13], [0.87, 8.63, 6.36]], "Si": [[8.33, 7.17, 7.06], [2.51, 3.82, 10.33], [10.34, 4.71, 4.37], [9.35, 0.44, 3.65], [6.28, 7.53, 4.98], [6.17, 3.37, 6.38], [6.53, 8.9, 2.37], [7.28, 4.52, 1.24], [5.46, 3.31, 10.15], [5.33, 6.91, 0.64], [1.19, 8.16, 7.88], [0.8, 2.27, 3.56], [8.83, 0.49, 6.63], [2.62, 5.94, 1.25], [7.77, 3.07, 3.93], [1.83, 1.16, 9.23], [10.33, 10.18, 9.06], [3.54, 1.96, 2.96]], "Ti": [[9.54, 9.06, 0.9], [1.24, 4.82, 7.4], [4.26, 4.98, 7.73], [1.71, 9.0, 1.95], [1.83, 8.12, 4.89], [4.24, 8.55, 7.43], [4.14, 0.11, 0.32]], "Zr": [[9.35, 3.9, 7.11], [5.49, 0.6, 7.97], [4.39, 10.01, 4.57], [3.75, 5.2, 4.5], [9.53, 8.42, 4.11], [3.08, 1.95, 6.0], [6.99, 9.03, 9.84], [10.3, 6.21, 1.41]]}}, "density": {"method": "The volume that VASP's r²SCAN+rVV10 gave after the learned potential's quench.", "known_error": "It was 4% from the measured density (root mean square) in 45 oxide glasses and dense films.", "g_per_cm3": 3.29}, "thermal_conductivity": {"method": "Calculated by the harmonic theory of Allen and Feldman, in r²SCAN+rVV10 without spin, by our plane-wave PAW DFT code. That relaxed the cell's atoms again at its volume, to 0.003 eV/Å, and found its force constants by perturbation theory, at 500 eV and Γ. They were interpolated to 4×4×4 wavevectors, with the long-ranged forces of the Born charges. A mode's diffusivity sums its couplings to the others by the heat flux, and we gave that sum's delta function a Gaussian's standard deviation of 1.4 meV, which is four spacings of the lower half of the modes. The modes have Bose–Einstein statistics, and the structure is frozen at every temperature. Anharmonicity, the long free paths of sound waves, any electrons' heat and a film's interfaces are left out.", "known_error": "It usually reads low, and it failed its check on films. For about 55 bulk oxide glasses at room temperature, it gave a median 0.8 of the measured value, and 0.65 to 1.1 for eight in ten. About a quarter of those were measured as diffusivities, which we multiplied by our own heat capacities. For 19 oxide and nitride films the median was 0.8 too, but that range was 0.5 to 1.6, and it predicted the changes between one laboratory's films no better than assuming none. In–Zn and In–Ga–Zn oxides read 0.45 to 0.75, and no oxide of Hf or Zr could be checked. Other temperatures are nearly unchecked, and the cold values can be much lower still, as Si₃N₄'s was at 100 K.", "cautions": ["Some of these results are doubtful; see the notes after them."], "at_300_k_w_per_m_k": 0.851, "along_x_y_and_z_at_300_k_w_per_m_k": [0.867, 0.889, 0.796], "by_temperature_w_per_m_k": {"100 K": 0.432, "150 K": 0.593, "200 K": 0.706, "250 K": 0.788, "300 K": 0.851, "400 K": 0.936, "500 K": 0.989, "600 K": 1.02}, "notes_on_the_results": {"cautions": ["In this cell, some interpolated modes away from Γ are imaginary, and are left out."]}}, "dielectric_response": {"method": "Perturbation theory in r²SCAN+rVV10 by our DFT code, on a shifted 2×2×2 mesh, with the ions' part from the harmonic modes at Γ. One soft mode can dominate that part in a cell.", "known_error": "These weren't themselves checked against measurements. In 356 oxide cells both constants were a median 2% above those of a method in VASP, whose static constant erred by about 25% against measured oxides. That one was 1.6 to 1.8 times too high for five of nine films with much La or Zr, and only 0.4 to 0.6 of the four highest measured constants, those of Nb₂O₅, SrTa₂O₆, LaLuO₃ and a bismuth borate.", "electronic_dielectric_constant": 3.19, "static_dielectric_constant": 9.79, "mean_born_charges_e": {"O": -2.01, "Si": 3.57, "Ti": 4.33, "Zr": 4.72}}, "run_times": ["r²SCAN+rVV10 relaxation, perturbation theory with a field and Allen–Feldman sums in our DFT code (99 atoms): 451 s on 16 vCPUs (AMD EPYC)."]}